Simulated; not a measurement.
{"formula": "LiScPu2O8", "space_group": "Cmmm", "property": "refractive index and optical absorption", "method": {"name": "r²SCAN by independent particles, moved to HSE06's gap, without excitons, local fields, phonons or spin–orbit coupling", "program": "dft", "known_error": "We have no test on magnets, and in our tests on 54 other crystals with direct gaps over 1.2 eV, it missed the refractive index measured below the gap by 3% on average."}, "notes": ["Spin–orbit coupling, which is left out, splits a partly filled f shell, and may change the gap and this spectrum markedly.", "The onsets share the error of HSE06's gap. We have no test on such magnets, and in our tests on four magnetic dioxides of actinides HSE06 missed the measured gap by 0.3 eV on average.", "The remaining notes are on the crystal's structure and ground state.", "A partly filled 5f shell has several states in r²SCAN, and a calculation can end in one that is up to 0.1 eV per atom above the lowest, with another gap and another ranking of the magnetic orders.", "r²SCAN puts the filled 5f levels of plutonium too high and the empty ones too low, so the real gap may be much wider than r²SCAN's, as it was by 1.5 to 2 eV in our tests of three dioxides.", "r²SCAN can choose the wrong magnetic order, or give one to a crystal that really has none."], "caution": "Some of these results are doubtful; see the notes after them.", "values": {"refractive_index_at_long_wavelengths": 2.49, "electronic_permittivity": 6.22, "refractive_index_at_589_nm": 3.13, "refractive_index_at_589_nm_by_polarisation": {"along a": 2.46, "along b": 2.1, "along c": 4.35}, "birefringence_at_long_wavelengths": 0.978, "birefringence_at_589_nm": 2.252, "abbe_number": null, "onset_of_direct_absorption_at_1_per_μm_eV": 2.37, "onset_above_band_gap_eV": 0.04, "onset_of_direct_absorption_at_10_per_μm_eV": 2.37, "direct_absorption_at_589_nm_per_μm": 0, "efficiency_of_an_ideal_solar_cell_0.5_μm_thick_by_direct_absorption_percent": 14.8}, "structure": {"cell": {"a": 6.534, "b": 6.748, "c": 6.869}, "sites": [["Li", "2a", 0, 0, 0], ["Sc", "2d", 0, 0, 0.5], ["Pu", "4l", 0, 0.5, 0.2457], ["O", "4i", 0, 0.3112, 0], ["O", "4j", 0, 0.3033, 0.5], ["O", "8o", 0.2082, 0, 0.2562]], "relaxed_in": "r²SCAN", "starting_structure": "a calculated one from the Alexandria database"}, "ground_state": {"method": "r²SCAN", "program": "dft", "energy_above_hull_meV_per_atom": 66, "magnetic_order": "antiferromagnetic"}, "notes_on_the_results": {"notes": ["Every transition is moved up by 1.73 eV, which makes the least direct gap 2.37 eV, as in HSE06. The band gap in HSE06 is 2.33 eV, and without phonons nothing is absorbed between the two.", "The transition across r²SCAN's least direct gap is weak: its Kane energy 2|p|²/m is 0.25 eV, as a mean over polarisations (0.00 along a, 0.00 along b and 0.76 along c). No transition at that point up to 3.0 eV higher has a mean Kane energy of 1 eV. But absorption is strong just above that gap, so the transition across the least direct gap doesn't describe the edge.", "Some polarisation reaches 1 per μm at 2.37 eV, and at 2.95 eV all of them do, a spread of 0.58 eV. By axis, it is first reached at 2.92 eV along a, 2.92 eV along b and 2.37 eV along c.", "Up to 9 eV, the mean ε₂, smoothed by 0.1 eV, has peaks of 12 at 2.5 eV, 2.6 at 3.2 eV and 5.7 at 7.8 eV.", "The mean index doesn't rise from 656 nm to 486, where it is 2.87 and 2.67, so it has no Abbe number.", "Sunlight (AM1.5G) offers 8.5 mA/cm² above the band gap of 2.33 eV, of which a film 500 nm thick on a mirror, with no reflection at its front, absorbs 7.9. With only the radiative loss of a perfect absorber with that gap, a film's efficiency would be 14.8%. That is as uncertain as the absorption near the edge.", "The shift exceeds the gap that it corrects, so the strength of the absorption near the edge is uncertain. Where that absorption is strong, the index is uncertain too, even at long wavelengths. In a magnet one shift for all transitions is crude, and those within an ion's own shell, which colour many such crystals, are missing. Its magnetic order, with its orbitals, has less symmetry than the given structure, and so adds to any difference between polarisations. Domains, or warmth, would average that part out. With Pu, spin–orbit coupling could lower the edge by anything from almost nothing to about 1.2 eV, and no value from this spectrum is corrected for that. If p, d or f levels of Pu form a band edge, spin–orbit coupling mixes them, which can brighten a weak or forbidden transition, though not one that parity forbids, and can shrink the spread between polarisations. r²SCAN misplaces the f levels of Pu, so the transitions from or to them are unreliable.", "The order of its spins splits polarisations that the given structure makes alike, so the spread of the onsets is unsure, and the birefringence may owe something to that order.", "The remaining notes are on the crystal's structure and ground state.", "The ground state's moments on plutonium are the spins alone, without the orbital moments that spin–orbit coupling brings. The real moments on plutonium, and their order, may be quite different, or they may vanish.", "In its magnetic order, a distortion strains the crystal by up to 0.7% and shifts atoms by up to 0.04 Å, which is averaged out in the structure that is given."]}, "run_times": {"this_property": ["HSE06 single point with band energies, 2 runs (24 atoms, 30 k-points, bands at 9 k-points, spin-polarised): 12 to 25 min each on 16 vCPUs (Intel Xeon).", "PBEsol+U single point, 2 runs (24 atoms, 12 k-points, spin-polarised): 23 to 35 s each on 4 vCPUs (Intel Xeon).", "PBEsol+U search for the lowest filling of the orbitals (24 atoms, 12 k-points, spin-polarised, light settings): 5.4 min on 4 vCPUs (Intel Xeon).", "r²SCAN single point with independent-particle optics, 2 runs (24 atoms, 120 k-points, spin-polarised): 48 s (1 k-point for the optics, 89 empty bands) and 34 min (126 empty bands, k·p interpolation between the k-points) on 16 vCPUs (Intel Xeon).", "Together these used 20 vCPU-hours."]}}